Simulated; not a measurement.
{"step": "Rh(CH2CHCHCH2)(Cp)* + O* → Rh(CH2CHCHCH2)* + cyclo[CH(O)CHCHCHCH]*", "covered_by": "O*, 14 in the cell, or 7.9 a nm²", "abbreviations": {"Cp": "cyclopentadienyl, C5H5"}, "face": "Rh(211)", "about": "Part of a network of reactions for the thermal atomic layer deposition of Rh on itself. The slab was cut from the crystal at rev-vdW-DF2's lattice (a = 3.811 Å), and is 8.4 Å thick, with its lowest 50% of atoms held. It has (111) terraces three atoms wide, between (100) steps. In rev-vdW-DF2's tests of this slab with Cl, CO and an adatom, a finer k-mesh than the energies' moved an energy of adsorption by up to 0.02 eV (1.3%), a wider cell (where the site was the same) by 0.006 eV (0.4%), and more held layers by 0.03 eV (1.7%), where the percentages are of those energies' mean size. The clean slab has no moment in rev-vdW-DF2, but r²SCAN+rVV10 has a magnetic state that is 2 meV an atom lower, which isn't used.", "method": "Plane-wave PAW DFT in our DFT code. rev-vdW-DF2 made the structures and vibrations, from starts that learned potentials proposed, and r²SCAN+rVV10, optB88-vdW and RPBE are single points on those structures. optB88-vdW is close kin to rev-vdW-DF2, so their agreement shows little. RPBE has no dispersion, so it binds large fragments too weakly, to the slab and to each other. A star marks what is adsorbed. Energies are electronic, with no zero-point energy unless they say so. PET-MAD ran with D3 dispersion. The slab is Rh120, with its lowest 60 atoms held, in a cell of 1.78 nm² by 27.5 Å, with a dipole correction. Its k-mesh is 2×2 shifted for structures and 2×2 shifted for energies, which are extrapolated from a Gaussian smearing of 0.2 eV. Each energy had a search for lower electronic states. rev-vdW-DF2's also tested for a magnet, and the other methods have spin only where it found one. In a bond or a structure the slab's atoms are marked (s) and the layer's (l), and z is from the slab's highest atom under the layer alone. Atoms count as bonded within 1.22 times the sum of their covalent radii plus 0.1 Å, and hollows of different stacking aren't told apart. Wavenumbers are with the slab held still, so by the reduced mass the stretch of a bond to one of its atoms is too low, by up to about half where that atom is much the lighter. The layer is held still too, so the stretch of a heavy atom's bond to one of its light atoms can be several times too low. The layer's copies are spectators, and whatever the equation names is added to them. Every structure has that same count, which stay whole on the slab but are arranged anew, and its energy is taken against the layer alone, as its own search arranged it, which needn't be the lowest way. What is added can squeeze the spectators into the rest of a small cell, which can cost more than on a wide face at this coverage. Only a metal atom that is added, bare or in a complex, may bond to spectators, and not if one of its ligands is their like. Any other bond to one counts as another species, and so as another step. Whether such a layer would form, or last at a process's temperature, isn't tested here. Each reactant and product is at its lowest found, in a cell of its own with the whole layer. But Rh(CH2CHCHCH2)(Cp)* was sought by landing the free molecule, so a lower form may lie behind a barrier. A path may pass through such a form, and the values still count from the given one.", "the_layer_alone_in_rev-vdW-DF2": {"copies_by_their_bonds": {"O to 3 Rh": 13, "O to 2 Rh": 1}}, "search": "The learned potential PET-MAD began 64 scans, and refined the lowest. DFT tried 1 of its lowest paths, and a lower one may exist. Moves between sites, of the spectators too, are taken to be faster than the step.", "known_errors": ["Against 15 barriers of small molecules on Ru, Rh, Ir and NiAl, derived from measurements (three are those of functionals that match molecular beams, one of them RPBE), the mean absolute error was 0.41 eV (46% of the mean size) in rev-vdW-DF2, 0.50 (55%) in r²SCAN+rVV10, 0.35 (39%) in optB88-vdW and 0.16 (18%) in RPBE. On average rev-vdW-DF2 put the 7 from the gas 0.56 eV (77%) too low, the 5 splittings on the surface 0.29 eV (31%) too low and the 3 recombinations 0.28 eV (22%) too high. In rev-vdW-DF2, 29 differences between them of over 0.2 eV (0.87 on average) were 58% off, and 86% had the right sign. So rev-vdW-DF2 missed our pass mark (0.2 eV and 25%, with differences under 50% off and 85% right in sign). RPBE met it. Trends between faces are barely tested. No measured case had a halogen, a precursor or a large ligand, or was on Mo or a silicide.", "In all 26 whole reactions that were checked against tabulated enthalpies (of metal halides, carbonyls and RuO₄), all four methods put the way from the gaseous precursor to the film too far uphill, by a mean 1.6 to 1.9 eV a molecule (47% to 57% of the mean size). Their spread doesn't show this error, and how it's shared among the steps is unknown.", "That check is of clean faces. Among spectators only two values were checked, water's binding among O on Ru and CO's barrier to burning among O on Rh (with 0.44 of a layer, against the measured 0.5), and the mean absolute error was 0.18 eV (20% of the mean size) in rev-vdW-DF2, 0.33 (37%) in r²SCAN+rVV10, 0.18 (21%) in optB88-vdW and 0.27 (30%) in RPBE. These are too few for a pass.", "A lower arrangement may exist. A fragment that is no step's reactant has seldom had such a start.", "Of 161 random states and tops on covered faces, a search twice as long from another seed found one lower by over 0.1 eV for 29 (18%), by 1.12 eV at most, and only a higher one for 25. It found one for 1 of the 2 that had none.", "In 14 random cases with no spin in the narrower cells, VASP's r²SCAN+rVV10 gave the saddles' heights over their two ends within 0.008 eV of this program's on average (1.0% of their mean size), and 0.04 eV at worst."], "outcome": "On the lowest proposed path DFT couldn't converge this step's saddle, so the barrier is only an estimate, which may be too high or too low. The top is no stationary point: DFT relaxed it with its reacting coordinates held where PET-MAD's path was highest, and with springs on any other bond within the adsorbate that was about to part. Its distances from the slab were held too, as a first relaxation slid away from that point or was otherwise unsound. ", "in_rev-vdW-DF2": {"apart": {"Rh(CH2CHCHCH2)(Cp)*": "Rh to 5 Rh; C to 1 Rh (×5)", "O*": "O to 3 Rh"}, "at_the_top": {"bonds_to_the_slab_Å": {"Rh1–Rh(s)": [2.45, 2.72], "C5–Rh(s)": [2.21], "C7–Rh(s)": [2.18], "C16–Rh(s)": [2.21], "O22–Rh(s)": [2.06, 2.1]}, "own_bonds_Å": {"Rh1–C2": 2.05, "C2–C5": 1.47, "C5–C7": 1.41, "Rh1–C9": 2.0, "C7–C9": 1.48, "C12–C14": 1.5, "C14–C16": 1.53, "C16–C18": 1.4, "C12–C20": 1.36, "C18–C20": 1.45, "C14–O22": 1.43}, "bader_charge_e": -0.04, "bader_charges_e": {"Rh1": 0.35, "C2": -0.07, "C5": -0.07, "C7": -0.05, "C9": -0.1, "C12": -0.05, "C14": 0.47, "C16": -0.11, "C18": -0.05, "C20": -0.01, "O22": -0.95}, "work_function_eV": {"the_layer_alone": 5.82, "with_it": 4.66}, "wavenumbers_cm-1": "64i 12i 72 81 102 118 148 157 192 219 243 279 313 335 359 431 471 486 541 550 581 605 628 698 707 758 791 809 814 851 886 910 922 951 956 972 991 998 1019 1034 1046 1053 1093 1119 1123 1214 1229 1258 1312 1347 1371 1373 1395 1440 1531 2783 2844 2889 2911 2995 3051 3064 3074 3109 3120 3167", "to_the_nearest_spectators_Å": ["H19–O(l) 2.33", "Rh1–O(l) 2.41", "H17–O(l) 2.52"]}}, "notes": ["Some of the clean face's values are from a cell of another width.", "The clean face's top is no saddle."], "notes_on_the_results": {"doubts": ["The top, with the layer, moves an atom of the slab by about 0.82 Å, so it doesn't simply lie on the face as that was cut."]}, "run_times": ["a search for a fragment's layers with the learned potential PET-MAD (160 atoms): 5,590 s on 16 vCPUs (Intel Xeon).", "anneals by molecular dynamics, and relaxations with a learned potential, and not DFT (134 atoms): 45 s on one shared H100.", "relaxations with a learned potential, and not DFT (134 atoms): 1 s on one shared H100.", "rev-vdW-DF2 relaxation of a slab in our DFT code, 5 runs (134 atoms): 206 to 1,100 s each on 16 vCPUs (AMD EPYC, Intel Xeon).", "rev-vdW-DF2 single point on a slab in our DFT code, with a search for lower electronic states, 4 runs (134 to 156 atoms): 84 to 800 s each on 16 vCPUs (AMD EPYC, Intel Xeon).", "a search for a fragment's poses with the learned potential PET-MAD (141 atoms): 1,648 s on 16 vCPUs (AMD EPYC).", "a search for a step's saddles with the learned potential PET-MAD, 2 runs (142 to 156 atoms): 8,326 to 9,591 s each on 16 vCPUs (Intel Xeon).", "a search for a fragment's poses among spectators with the learned potential PET-MAD (155 atoms): 2,344 s on 16 vCPUs (AMD EPYC).", "rev-vdW-DF2 search for a saddle and its ends in our DFT code, with the learned potential PET-MAD choosing the steps (156 atoms): 25,494 s on 16 vCPUs (Intel Xeon).", "r²SCAN+rVV10 single point on a slab in our DFT code, with a search for lower electronic states, 2 runs (134 to 156 atoms): 602 to 945 s each on 16 vCPUs (Intel Xeon).", "optB88-vdW single point on a slab in our DFT code, with a search for lower electronic states, 2 runs (134 to 156 atoms): 98 to 169 s each on 16 vCPUs (AMD EPYC, Intel Xeon).", "RPBE single point on a slab in our DFT code, with a search for lower electronic states, 2 runs (134 to 156 atoms): 69 to 419 s each on 16 vCPUs (AMD EPYC, Intel Xeon).", "rev-vdW-DF2 relaxation of a held top in our DFT code, with the learned potential PET-MAD choosing the steps (156 atoms): 454 s on 16 vCPUs (Intel Xeon).", "rev-vdW-DF2 force constants of an adsorbate by finite differences in our DFT code, 4 runs (156 atoms): 2,379 to 3,805 s each on 16 vCPUs (Intel Xeon)."]}